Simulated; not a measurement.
{"formula": "NiGa4", "space_group": "Im-3m", "property": "relaxed structure and formation energy", "method": {"name": "r²SCAN", "program": "dft", "known_error": "On alloys and other crystals with few anions or none in our tests, it missed measured formation enthalpies by 0.05 eV per atom and volumes by 1.5% on average. Its competing phases and elements may have used any of our builds. Put on one zero, their energies agreed within 0.13 meV per atom in nine of ten, but about one magnetic run in fifty ended in another state."}, "notes": ["A learned potential took the relaxation's first steps, and DFT finished it. No distortion of lower symmetry was looked for, except any that an order of spins or orbitals brings, so the crystal may be unstable against one.", "The hull is built from a list of measured and predicted phases of these elements, in the same method. Most of those were relaxed by a learned potential and then loosely by DFT, which in a few left the potential's cell as it was.", "In our tests the cohesive energies of 22 transition metals missed by 0.4 eV per atom on average, and a compound carries its elements' errors in proportion.", "The states at the Fermi level are averaged over about 0.1 eV.", "The formation energy is relative to ferromagnetic fcc Ni and α-Ga.", "Our list of phases has no other structure of this formula, so none was compared."], "caution": "Some of these results are doubtful; see the notes after them.", "values": {"formation_energy_eV_per_atom": -0.106, "energy_above_hull_meV_per_atom": 119, "cohesive_energy_eV_per_atom": 3.31, "band_gap_eV": 0.0, "states_at_fermi_level_per_eV_per_atom": 0.45, "unenhanced_sommerfeld_coefficient_mJ_per_K2_per_mol_of_atoms": 1.06, "density_g_per_cm3": 6.64, "volume_Å3_per_atom": 16.88, "magnetic_order": "none", "dimensions_of_bonding": 3, "is_polar": false, "nearest_neighbours_Å": {"Ni–Ga": 2.39}, "neighbours": {"Ni": "8 Ga at 2.39 Å [cube]", "Ga": "2 Ni at 2.39 Å (180° apart) and 6 Ga at 2.76 Å"}, "lowest_mixture_of_other_formulas": [{"formula": "Ni3Ga7", "space_group": "R-3m", "share_of_atoms": 0.667, "formation_energy_eV_per_atom": -0.337, "structure_is_from": "our own calculations"}, {"formula": "Ga", "share_of_atoms": 0.333}], "energy_above_that_mixture_meV_per_atom": 119}, "structure": {"cell": {"a": 5.526}, "sites": [["Ni", "2a", 0, 0, 0], ["Ga", "8c", 0.25, 0.25, 0.25]], "relaxed_in": "r²SCAN", "before_relaxation": {"source": "a calculated one from the Alexandria database", "space_group": "I-42m", "cell": {"a": 5.421, "c": 5.802}, "sites": [["Ni", "2a", 0, 0, 0], ["Ga", "8i", 0.21, 0.21, 0.325]]}}, "notes_on_the_results": {"notes": ["The crystal's relaxation moved far from the starting structure.", "The crystal's relaxation began in space group I-42m with 5 atoms in the primitive cell, and ended within 0.03 Å of the higher symmetry of space group Im-3m.", "The relaxed crystal is itself among the listed phases, one built by analogy with a form of MnGa₄.", "No lower state came from starting with parallel or opposed spins."]}, "run_times": {"relaxation_and_ground_state": ["The learned potential PET-OMat, first guess at the structure, which DFT may not use (5 atoms): 11 s on 4 vCPUs (Intel Xeon).", "r²SCAN single point, 6 runs: from 8 s (5 atoms, 8×8×8 k-mesh, light settings) to 22 s (10 atoms, 256 k-points, spin-polarised, light settings) on 4 vCPUs (Intel Xeon), summing to 87 s.", "r²SCAN single point (10 atoms, 256 k-points, spin-polarised, light settings): 10 s on 16 vCPUs (Intel Xeon).", "r²SCAN relaxation, 2 runs (5 atoms, 8×8×8 k-mesh): 8 s (2 steps) and 35 s (9 steps) on 4 vCPUs (Intel Xeon).", "r²SCAN relaxation (5 atoms, 11×11×11 k-mesh, 5 steps): 4 s on 16 vCPUs (AMD EPYC).", "r²SCAN single point with band energies (5 atoms, 8×8×8 k-mesh, bands at 212 k-points): 21 s on 4 vCPUs (Intel Xeon).", "Together these used 15 vCPU-minutes."]}}